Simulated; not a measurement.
{"formula": "Ti2CrNiRh2Al2", "space_group": "P-4m2", "property": "plasma frequency and Fermi velocity", "method": {"name": "r²SCAN", "program": "The DFT code and BoltzTraP2 26.3.1", "known_error": "In our tests on 28 metals, its plasma frequencies missed the measured ones by 13% in the median and were mostly too high, most of all in the magnets Fe and FeSn, at 1.7 and 2.6 times the measured."}, "notes": ["BoltzTraP2 interpolated the bands from 180 irreducible k-points. The sums over the Fermi surface are at 300 K, without spin–orbit coupling. The plasma frequency is Drude's, unscreened. All electrons are taken to have one mean free path λ, which isn't calculated. Correlations that make electrons heavier are left out.", "These are the figures of the magnetic order that is given, and can change much with that order.", "The remaining notes are on the crystal's structure and ground state.", "r²SCAN puts the magnetic metals Cr, Fe and Co too low in energy beside many of their compounds, so one that has been made can seem unstable, most of all where that element is among its competing phases.", "r²SCAN can give a metal moments that are too large, or that the real one lacks, and can choose the wrong order."], "structure": {"cell": {"a": 4.252, "c": 6.041}, "sites": [["Ti", "2g", 0, 0.5, 0.251], ["Cr", "1a", 0, 0, 0], ["Ni", "1c", 0.5, 0.5, 0.5], ["Rh", "1b", 0.5, 0.5, 0], ["Rh", "1d", 0, 0, 0.5], ["Al", "2g", 0, 0.5, 0.7425]], "relaxed_in": "r²SCAN", "starting_structure": "a calculated one from the Open Quantum Materials Database"}, "values": {"plasma_frequency_eV": 2.74, "rms_fermi_velocity_1e5_m_per_s": 2.78, "resistivity_times_mean_free_path_1e-16_ohm_m2": 19.7, "lowest_plasma_frequency_eV": 2.67, "highest_plasma_frequency_eV": 2.88, "resistivity_times_mean_free_path_along_best_axis_1e-16_ohm_m2": 18.8, "resistivity_times_mean_free_path_along_worst_axis_1e-16_ohm_m2": 20.2, "spin_polarisation_of_current_percent": 20}, "ground_state": {"method": "r²SCAN", "program": "dft", "energy_above_hull_meV_per_atom": 26, "magnetic_order": "ferrimagnetic"}, "notes_on_the_results": {"notes": ["The plasma frequency is 2.67 eV in the ab plane and 2.88 along c, with a root mean square of 2.74.", "The resistivity times λ is 20.2 × 10⁻¹⁶ Ω m² in the ab plane and 18.8 along c, with a harmonic mean of 19.7.", "The mean plasma frequency is 2.12 eV for the majority spin and 1.74 eV for the minority spin, which add in squares. In these sums the two spins have 0.23 and 0.28 states per eV and atom, with root-mean-square velocities of 3.23 and 2.37 × 10⁵ m/s. With one relaxation time, the current's spin polarisation is 20%, in favour of the majority spin."]}, "run_times": {"this_property": ["r²SCAN single point with band energies, 3 runs (8 atoms, 768 k-points, spin-polarised): from 15 s (bands at 75 k-points) to 35 s (bands at 320 k-points) on 16 vCPUs (AMD EPYC), summing to 71 s.", "BoltzTraP2, band interpolation and Boltzmann transport, 2 runs (8 atoms, 12 bands): 6 s (75 irreducible k-points) and 7 s (180 irreducible k-points) on 4 vCPUs (AMD EPYC).", "Together these used 20 vCPU-minutes."]}}